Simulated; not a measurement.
{"material": "amorphous Sb₁₅Se₈₅", "family": "infrared chalcogenide glasses", "design": {"base": "Se", "second": "Sb", "second_percent": 15, "third": null, "third_percent": 0, "fourth": null, "fourth_percent": 0}, "nominal_atomic_percent": {"Sb": 15.0, "Se": 85.0}, "method": "One cell of this glass. A learned potential (a NEP) made a melt of about 100 atoms at 1400 K. The DFT code then cooled it on r²SCAN+rVV10's own forces, from 1200 to 300 K at 14 K/ps under 0.3 GPa, at Γ, with large-core PAW datasets, a cutoff of 300 eV, a smearing of 0.15 eV, steps of 10 fs and a loose convergence of the electrons. It then relaxed the atoms and the volume at 0 K, with its usual datasets. One cell's values scatter about the glass's. The load was chosen to bring six trial glasses near their measured densities when a learned potential cooled them. So fast a quench leaves more disorder than a real glass has, and the composition may really crystallise or unmix. The DFT code calculated the cells in r²SCAN+rVV10 at Γ, without spin. A cell counts as relaxed if no force is over 0.15 eV/Å. A learned potential proposes how the ions follow a strain or a field, and directions in which it slides are pinned. That can leave one cell's modulus a fifth too high. The moduli are Voigt's averages, an upper bound. Neighbours are counted within 0.4 Å of the sum of their covalent radii but not across four-membered rings, and their means are over the atoms. The mean bond length averages each kind of bond's median. The formation energy is from the elements' crystals, in the same build and at the same cutoff but on their own k-meshes, with no correction. The electrons' responses are plain r²SCAN's. ε∞ and the Born charges are by perturbation theory, on a shifted 2×2×2 mesh. The spectrum is the DFT code's, of independent electrons on a 2×2×2 mesh, with the empty bands raised by HSE06's shift. Tauc's line is fitted where α is 100,000 to 400,000 per cm. The index is at 1550 nm, from that spectrum alone. The index leaves out the defects' absorption, below the Tauc gap or under 0.25 eV in r²SCAN. From that cut up to the foot of the range of Tauc's fit, or to 0.2 eV above the cut if that is higher, ε₂ is capped by a curve of Tauc's form, (1 − cut/E)², which is scaled to meet the spectrum there, so that ε₂ falls to zero with no step. That shape is a choice. The cut, and the share of ε₂ that the cap keeps, are the whole glass's. A nearly gapless cell's index can be a fifth from the others'.", "check_against_measurements": "None of these values has been checked against measurements.", "atoms_in_the_cell": {"Sb": 14, "Se": 83}, "density_g_per_cm3": 4.47, "youngs_modulus_gpa": null, "mean_coordination": 2.144, "mean_bond_length_angstrom": 2.464, "formation_energy_ev_per_atom": -0.006, "static_dielectric_constant": 9.728, "refractive_index": 2.717, "tauc_gap_ev": 1.563, "bulk_modulus_gpa": null, "shear_modulus_gpa": null, "electronic_dielectric_constant": 7.5, "hse06_gap_between_levels_at_gamma_ev": 1.772, "failures": [], "structure_relaxed_by_dft": {"cubic_cell_side_angstrom": 14.531, "positions_angstrom": {"Sb": [[5.887, 7.385, 4.476], [8.488, 5.378, 6.587], [12.547, 7.878, 1.433], [4.944, 0.328, 9.011], [4.576, 3.59, 3.651], [4.152, 5.32, 0.077], [11.229, 7.769, 5.283], [1.393, 0.793, 1.646], [12.577, 0.059, 3.65], [4.305, 13.87, 4.636], [11.316, 4.602, 0.019], [13.399, 11.909, 8.838], [12.923, 3.562, 5.382], [4.508, 3.725, 11.363]], "Se": [[14.243, 3.51, 10.023], [7.791, 3.922, 13.356], [7.027, 1.466, 4.685], [10.63, 2.095, 11.74], [2.767, 9.124, 4.372], [4.758, 2.183, 7.199], [12.516, 3.111, 12.81], [11.086, 6.186, 10.89], [0.442, 4.583, 6.625], [13.822, 9.785, 0.096], [5.32, 5.104, 5.655], [6.465, 10.022, 8.718], [8.427, 12.413, 11.759], [5.976, 4.779, 1.81], [4.355, 12.207, 6.624], [5.45, 10.775, 10.73], [11.029, 5.96, 7.089], [1.148, 4.959, 11.231], [7.619, 0.024, 2.911], [10.372, 10.164, 9.244], [9.685, 12.438, 9.876], [8.886, 1.814, 6.138], [9.8, 8.566, 13.637], [10.532, 1.119, 0.868], [2.252, 12.243, 9.145], [2.496, 6.316, 1.749], [14.447, 1.575, 4.589], [2.532, 13.734, 14.421], [4.454, 8.894, 5.99], [8.17, 7.438, 0.5], [9.153, 3.847, 11.427], [7.328, 1.246, 9.674], [12.671, 7.524, 9.78], [0.908, 2.694, 14.404], [11.949, 0.167, 6.931], [1.472, 6.735, 9.717], [6.174, 2.306, 12.827], [8.982, 7.006, 10.316], [6.173, 4.355, 9.407], [2.031, 12.778, 4.055], [13.802, 7.28, 5.152], [7.942, 7.862, 6.066], [1.419, 12.204, 11.387], [8.68, 8.999, 11.693], [11.47, 2.926, 2.043], [10.004, 12.4, 2.962], [0.97, 10.596, 8.018], [0.463, 14.302, 11.924], [8.218, 1.374, 1.085], [11.453, 11.017, 7.304], [10.065, 12.808, 13.617], [3.154, 10.976, 2.987], [3.968, 7.856, 12.248], [4.708, 13.685, 0.885], [5.247, 6.529, 9.249], [14.146, 13.944, 7.351], [3.346, 9.001, 14.208], [8.509, 0.263, 7.885], [3.464, 9.535, 10.66], [3.42, 1.461, 10.764], [5.668, 12.057, 14.064], [3.265, 2.841, 14.236], [12.755, 14.197, 11.282], [1.002, 2.913, 8.173], [11.957, 11.091, 3.027], [3.008, 1.225, 5.93], [10.564, 6.078, 3.306], [12.895, 9.372, 11.179], [8.969, 4.536, 4.172], [3.151, 6.125, 8.222], [5.382, 9.892, 0.443], [6.6, 11.961, 7.467], [12.039, 12.321, 12.644], [14.315, 8.528, 3.209], [13.731, 14.03, 1.352], [2.164, 4.463, 3.145], [13.174, 12.212, 4.746], [0.115, 8.767, 12.722], [8.563, 8.323, 2.577], [8.542, 11.337, 4.487], [11.906, 2.423, 7.549], [13.591, 5.761, 0.441], [7.058, 10.274, 3.034]]}}, "notes_on_the_results": {"why_null": "Values of youngs_modulus_gpa, bulk_modulus_gpa and shear_modulus_gpa that aren't known to be sound are left out."}, "run_times": ["melt and quench on a learned NEP in LAMMPS, and an anneal on PET-MAD-S 1.6, of which only 4 hot melts are used here, 6 runs (97 to 104 atoms): 945 to 1,738 s each on 4 vCPUs (AMD EPYC, Intel Xeon).", "r²SCAN+rVV10 dynamics in the DFT code, for one of a quench's four stages, 16 runs (97 to 104 atoms): 159 to 269 s each on one H100.", "r²SCAN+rVV10 relaxation, 4 runs (97 to 104 atoms): 264 to 1,378 s each on 8 vCPUs (Intel Xeon).", "r²SCAN optical spectrum and HSE06 levels in the DFT code, 4 runs (97 to 104 atoms): 269 to 630 s each on 16 vCPUs (Intel Xeon).", "r²SCAN+rVV10 elastic constants in the DFT code, with the ions' moves proposed by the learned potential PET-MAD-S 1.6, 4 runs (97 to 104 atoms): 162 to 213 s each on 16 vCPUs (AMD EPYC, Intel Xeon).", "r²SCAN response to a field in the DFT code, 4 runs (97 to 104 atoms): 20 to 25 s each on one H100.", "r²SCAN+rVV10 force constants in the DFT code, along moves proposed by the learned potential PET-MAD-S 1.6, 4 runs (97 to 104 atoms): 125 to 261 s each on 16 vCPUs (AMD EPYC, Intel Xeon)."]}